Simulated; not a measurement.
{"formula": "Cr2TeSe2", "space_group": "Immm", "property": "magnetic moments under pressure", "method": {"name": "r²SCAN, from cells of slightly less and more volume with the shape and atoms relaxed, at 0 K", "program": "dft", "known_error": "In our tests of r²SCAN on three strongly magnetic metals, the net moment's fall with pressure was within 12% of the measured one in two of them, but three times too small in YFe₂, and in 29 crystals whose d ln m/d ln V was 1 or more, another meta-GGA found no magnetic order in half, and typically differed by a factor of two in the rest."}, "notes": ["r²SCAN can give V, Cr or Mn moments that are too large, or that the real metal lacks, and may then make it far too soft. In one test, on ten metals in which a third or more of the atoms were of those elements and had at least 1 μB, three bulk moduli were 24 to 43% below the measured ones, and the rest within 18%.", "The values leave out spin–orbit coupling.", "The remaining notes are on the crystal's structure and ground state.", "Without a U, r²SCAN can turn an insulating sulfide or selenide with moments into a metal, as r²SCAN did GaV₄S₈ in our tests, though most such metals had no gap in HSE06 either.", "r²SCAN can give a metal moments that are too large, or that the real one lacks, and can choose the wrong order.", "r²SCAN's large moments on Cr made several metals' volumes over 5% too large in our tests."], "values": {"log_moment_slope_with_log_volume": 0.56, "hydrostatic_bulk_modulus_GPa": 58.1}, "structure": {"cell": {"a": 3.759, "b": 5.042, "c": 12.216}, "sites": [["Cr", "4i", 0, 0, 0.1638], ["Te", "2b", 0, 0.5, 0.5], ["Se", "4j", 0.5, 0, 0.3033]], "relaxed_in": "r²SCAN", "starting_structure": "a calculated one from the Alexandria database"}, "ground_state": {"method": "r²SCAN", "program": "dft", "energy_above_hull_meV_per_atom": 114, "magnetic_order": "ferromagnetic"}, "notes_on_the_results": {"notes": ["With 2% less and more volume (steps of 0.02 in ln V), and the shape and atoms relaxed, in the same magnetic order, the pressure changes by +1.21 and −1.11 GPa, which is a bulk modulus of 58.1 GPa. Each 1% of volume changes a by 0.30%, b by 0.24% and c by 0.46%.", "The integral of the spin density's size, which is 1.51 μB per atom, changes by −1.09% when squeezed and by +1.14% when stretched, so d ln m/d ln V is 0.56. The net moment changes by +0.001 and 0.000 μB per formula unit."]}, "run_times": {"this_property": ["r²SCAN relaxation in a fixed cell, 8 runs (5 atoms, 800 k-points, spin-polarised): from 14 s (2 steps) to 34 s (3 steps) on 16 vCPUs (Intel Xeon), summing to 3.0 min."]}}